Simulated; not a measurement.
{"formula": "Fe3O2F4", "space_group": "C2", "property": "band gap", "method": {"name": "HSE06, without phonons or spin–orbit coupling", "program": "dft", "known_error": "In our tests on 44 magnetic insulators of 3d metals, HSE06 missed the measured gap, mostly an edge of absorption, by 0.7 eV on average, and was usually too wide."}, "notes": ["Coordinates of k are in the reciprocal axes of the conventional cell.", "The remaining notes are on the crystal's structure and ground state.", "r²SCAN+U can choose the wrong magnetic order, or give one to a crystal that really has none."], "structure": {"cell": {"a": 9.219, "b": 6.452, "c": 7.547, "beta": 114.46}, "sites": [["Fe", "2a", 0, 0, 0], ["Fe", "2b", 0, 0.0087, 0.5], ["Fe", "4c", 0.1554, 0.5023, 0.1595], ["Fe", "4c", 0.168, 0.4661, 0.6676], ["O", "2a", 0, 0.2938, 0], ["O", "2a", 0, 0.7016, 0], ["O", "4c", 0.1706, 0.172, 0.6661], ["F", "4c", 0.0686, 0.487, 0.3612], ["F", "4c", 0.0893, 0.9858, 0.2956], ["F", "4c", 0.1655, 0.7796, 0.6622], ["F", "4c", 0.2271, 0.9913, 0.0222]], "relaxed_in": "r²SCAN+U (U = 2.5 eV on Fe)", "starting_structure": "a calculated one from the Materials Project"}, "values": {"band_gap_eV": 1.34, "gap_type": "direct", "valence_top_at": "zone-boundary point k = (0.5, 0.5, −0.5)", "conduction_bottom_at": "zone-boundary point k = (0.5, 0.5, −0.5)", "least_direct_gap_eV": 1.34, "sizes_of_the_largest_moments_within_atomic_spheres_μB": {"Fe": 3.99, "O": 0.23}}, "ground_state": {"method": "r²SCAN+U", "program": "dft", "energy_above_hull_meV_per_atom": 36, "band_gap_eV": 0.81, "magnetic_order": "ferrimagnetic"}, "notes_on_the_results": {"notes": ["Both edges belong to the majority spin."]}, "run_times": {"this_property": ["HSE06 single point with band energies (18 atoms, 45 k-points, bands at 6 k-points, spin-polarised): 88 s on 16 vCPUs (AMD EPYC)."]}}